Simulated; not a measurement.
{"formula": "Ge2SbS3", "space_group": "P2_1/m", "property": "Mössbauer parameters", "of": {"nucleus": "121Sb"}, "method": {"name": "r²SCAN+rVV10", "program": "dft", "known_error": "In our tests its isomer shifts missed 16 measured ones by 0.5 mm/s on average, and its quadrupole couplings missed 83 measured ones of various elements, three of them Sb's, by 10% in the median."}, "notes": ["The parameters are for atoms at rest. Velocities are for the γ ray of 37.13 keV. The coupling is eQVzz, for the ground level's tabulated quadrupole moment Q of −543 mb (Stone, IAEA, INDC(NDS)-0833, 2021).", "The isomer shift is against InSb, from the density at the nucleus by a straight line that is fitted to the measured shifts of 16 sites. In our tests that line put InSb itself at +0.47 mm/s, and not at zero. How well it ranks similar crystals hasn't been tested.", "Spin–orbit coupling is left out, which can move the gradients at and beside Sb. In our tests it moved some heavy elements' by next to nothing, and Bi's in Bi₂Se₃ by over half."], "structure": {"cell": {"a": 7.527, "b": 3.557, "c": 10.541, "beta": 89.38}, "sites": [["Ge", "2e", 0.0119, 0.25, 0.3651], ["Ge", "2e", 0.3509, 0.25, 0.0454], ["Sb", "2e", 0.2534, 0.25, 0.7843], ["S", "2e", 0.522, 0.25, 0.2599], ["S", "2e", 0.8292, 0.25, 0.8974], ["S", "2e", 0.8137, 0.25, 0.5449]], "relaxed_in": "r²SCAN+rVV10", "starting_structure": "a calculated one from the Alexandria database"}, "values": {"sites": {"Sb": {"isomer_shift_mm_per_s": -3.78, "quadrupole_coupling_mm_per_s": 17.27, "Vzz_1e21_V_per_m2": -39.4, "asymmetry": 0.27, "Vzz_axis": "at 88° to its shortest bond (to S)"}}}, "ground_state": {"method": "r²SCAN+rVV10", "program": "dft", "energy_above_hull_meV_per_atom": 120, "magnetic_order": "none"}, "notes_on_the_results": {"notes": ["By Löwdin's projections, Sb's valence shell holds 1.76 s and 2.72 p electrons, of which the p orbital along the axis of Vzz holds 1.17 electrons, and the two across it 0.77 each on average. These counts move charge from anions to cations, so they compare only between sites with like neighbours, and to about 0.03 electron. In our tests such counts followed large changes of a gradient, but not always those of about 10%. In a few test crystals an s electron was worth about −19 mm/s of shift, and a p electron +1."]}, "run_times": {"this_property": ["r²SCAN+rVV10 single point with electric field gradients, 2 runs (12 atoms): 11 s (330 k-points) and 21 s (648 k-points) on 16 vCPUs (AMD EPYC).", "r²SCAN+rVV10 single point (12 atoms, 330 k-points): 16 s on 16 vCPUs (AMD EPYC).", "Together these used 13 vCPU-minutes."]}}